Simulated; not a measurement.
{"formula": "Y2CoInC", "space_group": "P4/mmm", "property": "magnetic moments under pressure", "method": {"name": "r²SCAN, from cells of slightly less and more volume with the shape and atoms relaxed, at 0 K", "program": "dft", "known_error": "In our tests of r²SCAN on three strongly magnetic metals, the net moment's fall with pressure was within 12% of the measured one in two of them, but three times too small in YFe₂, and in 29 crystals whose d ln m/d ln V was 1 or more, another meta-GGA found no magnetic order in half, and typically differed by a factor of two in the rest."}, "notes": ["The remaining notes are on the crystal's structure and ground state.", "r²SCAN puts the magnetic metals Cr, Fe and Co too low in energy beside many of their compounds, so one that has been made can seem unstable, most of all where that element is among its competing phases.", "r²SCAN can give a metal moments that are too large, or that the real one lacks, and can choose the wrong order."], "structure": {"cell": {"a": 5.114, "c": 3.715}, "sites": [["Y", "2e", 0, 0.5, 0.5], ["Co", "1a", 0, 0, 0], ["In", "1c", 0.5, 0.5, 0], ["C", "1b", 0, 0, 0.5]], "relaxed_in": "r²SCAN", "starting_structure": "a calculated one from the Alexandria database"}, "values": {"log_moment_slope_with_log_volume": 1.25, "hydrostatic_bulk_modulus_GPa": 93.8}, "ground_state": {"method": "r²SCAN", "program": "dft", "energy_above_hull_meV_per_atom": 89, "magnetic_order": "antiferromagnetic"}, "notes_on_the_results": {"notes": ["With 2% less and more volume (steps of 0.02 in ln V), and the shape and atoms relaxed, in the same magnetic order, the pressure changes by +1.96 and −1.80 GPa, which is a bulk modulus of 93.8 GPa. Each 1% of volume changes a by 0.39% and c by 0.23%.", "The integral of the spin density's size, which is 0.43 μB per atom, changes by −2.53% when squeezed and by +2.47% when stretched, so d ln m/d ln V is 1.25."]}, "run_times": {"this_property": ["r²SCAN relaxation in a fixed cell, 5 runs (10 atoms, 490 k-points, spin-polarised, 1 step): 13 to 26 s each on 16 vCPUs (Intel Xeon), summing to 92 s."]}}